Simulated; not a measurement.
{"formula": "KMnCl3", "space_group": "Pnma", "property": "altermagnetism and spin splitting", "method": {"name": "r²SCAN+U (U = 1.7 eV on Mn)", "program": "dft", "known_error": "Its classing of a given order agreed with a second analysis for all 137 antiferromagnets in our tests, and r²SCAN overstated the largest splitting by 40% in the one metal that we set against photoemission (Yang et al., arXiv:2405.12575)."}, "notes": ["These values belong to the calculated collinear order, which may well not be the real one, and another order would have others.", "The remaining notes are on the crystal's structure and ground state.", "In our tests on five chlorides and bromides, the gap in r²SCAN with a U was up to 1.5 eV too narrow.", "r²SCAN+U can choose the wrong magnetic order, or give one to a crystal that really has none."], "caution": "Some of these results are doubtful; see the notes after them.", "structure": {"cell": {"a": 8.819, "b": 3.879, "c": 14.41}, "sites": [["K", "4c", 0.0654, 0.25, 0.1768], ["Mn", "4c", 0.3332, 0.25, 0.9457], ["Cl", "4c", 0.2173, 0.25, 0.7925], ["Cl", "4c", 0.328, 0.25, 0.5079], ["Cl", "4c", 0.4802, 0.25, 0.1002]], "relaxed_in": "r²SCAN+U (U = 1.7 eV on Mn)", "starting_structure": "a calculated one from the Materials Project"}, "values": {"is_altermagnet": true, "largest_spin_moment_within_a_sphere_μB": 4.44, "wave_type": "d", "mean_splitting_in_the_top_1_eV_of_filled_states_eV": 0.002, "mean_splitting_in_the_bottom_1_eV_of_empty_states_eV": 0.0, "largest_splitting_in_those_filled_states_eV": 0.026, "is_clearly_below_other_sorts_of_order": false, "best_other_order_less_best_altermagnet_meV_per_magnetic_atom": 0.0}, "measured": ["Measured: ordered moment 3.78 μB (orthorhombic, for Mn, 1.4 K).", "Measured: ordered moment 4.6 μB (α, for Mn).", "Measured: ordered moment 3.78 μB (β, for Mn, spiral magnetic structure)."], "ground_state": {"method": "r²SCAN+U", "program": "dft", "energy_above_hull_meV_per_atom": 0, "magnetic_order": "antiferromagnetic", "kind_of_order_is_decided_in_this_method": false}, "notes_on_the_results": {"notes": ["In the calculated order, spins are parallel out to 6.71 Å, and opposed in all of the Mn–Mn pairs at 7.16 Å and in all at 7.60 Å. The real crystal's pattern can be another.", "It is an altermagnet, of d-wave type. No translation or inversion takes one spin's atoms to the other's, but a twofold screw rotation does. So the two spins' bands are split, with a sign that changes across two surfaces through Γ. Of the orders that were searched, the best that isn't an altermagnet lies within 0.5 meV per Mn of it, which is too close to rank. That compares the best order of each sort on the structure and k-points of the search's rougher runs, and so leaves out what each gains by relaxing. The two oppose about the same shares of the near pairs of spins, so a list of orders by those shares may show them as one. An order that alternates from cell to cell is no altermagnet. For each of the 7 distinct ways to double the cell, the one that is most like this order was also run, with no atom moved from this order's own relaxed structure. The lowest of those, which alternates across the (100) planes, lies within 0.5 meV per Mn of it, which is too close to rank. The energy that is given for the best other order counts the lowest of the doubled cells too.", "The splittings leave out spin–orbit coupling, and are between each band and the same band of the other spin at its k-point. A mean splitting is over a mesh of 251 k-points that is skewed to keep off the planes where symmetry allows no splitting. The largest splitting found in the top 1 eV of the filled states is 0.026 eV, between −1.00 and −0.97 eV from the valence top, at a point near k = (0.12, 0.11, 0.27). Bands are paired in order of energy, which understates a splitting where they cross. Here k is in the reciprocal axes of the conventional cell.", "The remaining notes are on the crystal's structure and ground state.", "The magnetic order is undecided, since the lowest states are too close to rank with confidence.", "The gap depends on the order: in r²SCAN+U and on the same k-points, another state, with a net moment of 5.0 μB per formula unit, has a gap that is 0.06 eV narrower."]}, "run_times": {"this_property": ["r²SCAN+U single point with band energies (20 atoms, 84 k-points, bands at 125 k-points, spin-polarised): 34 s on 16 vCPUs (AMD EPYC).", "r²SCAN+U single point, 8 runs (spin-polarised): from 13 s (20 atoms, 48 k-points) to 31 s (40 atoms, 24 k-points) on 16 vCPUs (AMD EPYC), summing to 3.2 min.", "Together these used 61 vCPU-minutes."]}}